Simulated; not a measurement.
{"title": "Diffusion of Ag through RhSi, by Si vacancies", "series": ["Ag in silicides, on a non-metal's site", "Guests in RhSi, on the Si site"], "method": "Plane-wave PAW DFT in our DFT code, in a neutral periodic cell of the ideal crystal, of fixed size, at 0 K, with no zero-point energy or spin–orbit coupling. The learned potential PET-OMat-S 1.0 proposed starting structures, and gives none of the values. r²SCAN relaxed them with quicker settings: a 2×2×2 k-mesh, a smearing of 0.2 eV, coarser grids, larger cores for a host's late metals, and plane waves that fade out around 390 eV. r²SCAN's energies are single points at those structures, on a 6×6×5 mesh (interpolated from a coarser one) with that cutoff at 450 eV and a search for lower electronic and magnetic states, and are extrapolated from a smearing of 0.1 eV to none. PBEsol, RPBE and optB86b-vdW gave single points on the coarse mesh, with spin only where r²SCAN has moments and with those structures stretched to each one's own lattice, and take r²SCAN's correction for the mesh.", "search": "The potential found 26 forms and tried 87 paths between them. r²SCAN then made 15 relaxations, screened the saddles that could matter by single points, and made 8 climbing-image elastic bands, from bent starts. No saddle's vibrations were calculated. The search allows one vacancy, within 4.9 Å of the guest, and at most one host atom on a wrong site, so it leaves out clusters of vacancies. This is diffusion through the perfect lattice, while in a real film grain boundaries are often much faster.", "definitions": "The migration barrier is the highest saddle of the lowest path found on which the guest can travel without end, over the defect's lowest form. The pair has to travel as a whole, so the vacancy must also get round the guest, or leave it and come back. A binding energy is positive where the two attract. The activation energies are the highest saddle over the lone guest on its site, with and without the cost of making the vacancy, and hold at low temperature while few guests are paired. But where a vacancy costs less than the binding energy, most guests on these sites are paired in equilibrium, so the one with equilibrium vacancies counts from the pair, and equals the migration barrier. Clusters aren't allowed for. A guest that prefers another sort of site has to pay that difference too. A removed host atom goes to a reservoir at either of two limits. Each is where the host meets that pure element (face-centred cubic Rh; diamond-cubic Si) or, if that comes first, where the other element's vacancies cost nothing. Each method has its own limits, which are named as in r²SCAN. These are outer bounds, which ignore antisites, the host's other compounds and any that the guest would form. A relaxation volume is by how much the defect would swell the crystal at a fixed shape (which the bulk modulus also assumes), and directions are on the conventional cell's three axes.", "known_errors": "Against measurements, the main method's activation energies with equilibrium vacancies, taken at a pure element's chemical potential or midway between the two and not at these records' narrower limits, were 51% off on average (2.25 eV, and at worst 101% too high, for Mo in MoSi₂) for 10 cases in TiC, ZrC, NbC, NiAl, MoSi₂, TiSi₂, CoSi₂ and TiN, and 9 were too high. That misses our mark for the values. The other functionals erred alike. The cell's size and the search's limits explain a part. The rest, which wasn't tested, is probably that real samples are off stoichiometry, and diffuse by clusters of defects or along boundaries. So diffusion in a real film may be many decades faster. The barrier wasn't checked apart from the other terms. In tests, a final mesh 1.6 times as dense moved 9 barriers by 0.01 eV on average (0.4% of their size, and 0.03 eV at most), and 21 vacancies' formation energies by 0.03 eV on average (1.4% of their size, and 0.13 eV at most). Cells of twice the size moved 14 barriers by 0.09 eV on average (3.0% of their size, and 0.39 eV at most), and 12 vacancies' formation energies by 0.07 eV on average (2.3% of their size, and 0.29 eV at most). VASP in our DFT code's place moved 7 barriers by 0.01 eV on average (0.3% of their size, and 0.02 eV at most), and 4 vacancies' formation energies by 0.01 eV on average (0.3% of their size, and 0.02 eV at most). The search can miss a lower path or form. Of 53 routes that a test searched again, twice as hard and with other potentials, 4 ended with a saddle or a resting form over 0.1 eV lower, and 2 with one that much higher, by up to 23% of the barrier. Binding energies are less sure in proportion. The denser mesh moved 7 of them by 0.03 eV on average (9% of their size, and 0.06 eV at most), and the larger cells moved 10 by 0.04 eV (10%, and 0.14 eV at most).", "host": {"name": "RhSi", "structure": "MnP type", "space_group": "Pnma (62)", "r²SCAN lattice constants, Å": [5.545, 3.092, 6.376], "r²SCAN bulk modulus, GPa": 218, "supercell": "96 sites, at least 11.26 Å from their images", "formation energy, eV per atom": {"r²SCAN": -0.85, "PBEsol": -0.88, "RPBE": -0.79, "optB86b-vdW": -0.78}, "r²SCAN mean Bader charges, e": {"Rh": -0.81, "Si": 0.81}, "r²SCAN chemical potentials, in eV from the pure elements'": {"Rh-rich": {"Rh": 0.0, "Si": -1.69}, "Si-rich": {"Rh": -1.69, "Si": 0.0}}}, "values": {"migration barrier, eV": {"r²SCAN": 0.91, "PBEsol": 0.84, "RPBE": 0.86, "optB86b-vdW": 0.84}, "vacancy's formation energy, eV": {"against pure Si": {"r²SCAN": 3.07, "PBEsol": 3.29, "RPBE": 2.79, "optB86b-vdW": 3.06}, "Rh-rich": {"r²SCAN": 1.38, "PBEsol": 1.52, "RPBE": 1.21, "optB86b-vdW": 1.49}, "Si-rich": {"r²SCAN": 3.07, "PBEsol": 3.29, "RPBE": 2.79, "optB86b-vdW": 3.06}}, "activation energy with equilibrium vacancies, eV": {"Rh-rich": {"r²SCAN": 1.74, "PBEsol": 1.95, "RPBE": 1.58, "optB86b-vdW": 1.89}, "Si-rich": {"r²SCAN": 3.44, "PBEsol": 3.72, "RPBE": 3.16, "optB86b-vdW": 3.46}}, "binding energy of the lowest pair, eV": {"r²SCAN": 0.54, "PBEsol": 0.41, "RPBE": 0.49, "optB86b-vdW": 0.44}, "activation energy at a fixed concentration of vacancies, eV": {"r²SCAN": 0.37, "PBEsol": 0.43, "RPBE": 0.36, "optB86b-vdW": 0.4}, "r²SCAN binding energy of a pair 4.83 Å apart, partly with the quicker settings, eV": 0.1, "the path's highest hop that moves the guest": {"in which": "the guest moves 2.16 Å", "its top over the lowest pair, eV": {"r²SCAN": 0.27, "PBEsol": 0.27, "RPBE": 0.2, "optB86b-vdW": 0.25}}, "directions": "That barrier is for travel along [0 1 0] or any equivalent. A vacancy that goes further than 4.9 Å from the guest wasn't tried, and might open more directions at that barrier.", "migration barrier in all three dimensions (an upper bound), eV": {"r²SCAN": 2.03, "PBEsol": 2.1, "RPBE": 1.9, "optB86b-vdW": 1.97}, "agreement": "r²SCAN, PBEsol, RPBE and optB86b-vdW put the migration barrier from 0.84 to 0.91 eV, a spread of 8% of r²SCAN's value."}, "rates": {"about": "Each is log₁₀ of a rate in s⁻¹, as ν exp(−E/kT) with that functional's energy. ν is 8 THz, the frequency in a sine-shaped well of the limiting hop's r²SCAN height, length and mass. That leaves out the entropy and the number of equivalent hops, which can add two or more decades, and an error of 0.1 eV is 0.75 decades at 400 °C.", "one pair's passages over the highest saddle": {"100 °C": {"r²SCAN": 0.6, "PBEsol": 1.5, "RPBE": 1.3, "optB86b-vdW": 1.5}, "400 °C": {"r²SCAN": 6.1, "PBEsol": 6.6, "RPBE": 6.5, "optB86b-vdW": 6.6}, "800 °C": {"r²SCAN": 8.6, "PBEsol": 8.9, "RPBE": 8.9, "optB86b-vdW": 8.9}}}, "the lowest form, in r²SCAN": {"form": "The guest is on a site of Si, 0.26 Å from its centre. Empty site: Si (2.4 Å from the guest).", "guest's nearest atoms' distances, Å": {"Si": [2.55, 2.77, 3.22], "Rh": [2.59, 2.61, 2.65, 2.67, 2.69, 2.86]}, "guest's Bader charge, e": -0.02, "guest's Bader volume, Å³": 16.5, "guest's moment, μB": 0.0, "relaxation volume, Å³": 3.2, "atoms around the guest (x y z from it, Å)": "Si -1.88 1.61 -0.63; Rh -0.89 -1.53 1.89; Rh -0.86 0.27 -2.45; Rh 2.02 0.21 -1.70; Rh -0.94 1.83 1.71; Rh 1.92 -1.52 1.12; Si 0.11 -2.77 0.07; Rh 1.90 1.86 1.07; Si 0.16 3.22 0.08; Si 0.84 -1.31 -3.13"}, "the highest saddle, in r²SCAN": {"on a hop in which": "an atom of Si moves 1.55 Å", "that atom's nearest atoms' distances, Å": {"Rh": [2.29, 2.36, 2.48, 2.49, 2.78], "Ag": [2.35], "Si": [2.87]}, "guest's nearest atoms' distances, Å": {"Si": [2.34, 2.88], "Rh": [2.54, 2.6, 2.63, 2.67, 2.68, 2.71]}, "guest's Bader charge, e": -0.13, "guest's Bader volume, Å³": 15.7, "guest's moment, μB": 0.0, "relaxation volume, Å³": 5.1, "atoms around the guest (x y z from it, Å)": "Si -2.27 0.55 -0.23; Rh 1.79 0.11 -1.80; Rh 1.67 -1.67 1.08; Rh -1.18 -1.56 1.76; Rh 1.64 1.83 1.05; Rh -1.17 0.13 -2.41; Rh -1.21 1.72 1.71; Si -0.16 -2.87 0.01; Si -0.16 3.08 0.00"}, "path": {"about": "Energies here are r²SCAN's with the quicker settings, over form A, which is the lowest with the final ones. These hops can be repeated without end, and each round advances the guest by 1.55 Å along [0 1 0] on average.", "forms": {"A": {"energy, eV": 0.0, "form": "The guest is on a site of Si, 0.26 Å from its centre. Empty site: Si (2.4 Å from the guest)."}, "B": {"energy, eV": 0.82, "form": "The guest is on a site of Si, 0.17 Å from its centre. Empty or shared sites: Si (2.8 Å from the guest), Si (2.8 Å from the guest). An atom of Si (2.3 Å from the guest) lies off the sites, 2.31 Å from an atom of Rh."}}, "hops": [{"from": "A", "to": "B", "in which": "an atom of Si moves 1.55 Å", "top, eV": 0.9}, {"from": "B", "to": "A", "in which": "an atom of Si moves 1.55 Å", "top, eV": 0.9}, {"from": "A", "to": "A", "in which": "the guest moves 2.16 Å", "top, eV": 0.3}]}, "run_times": ["r²SCAN relaxation of the perfect supercell, in our DFT code (96 atoms): 36 s on 16 vCPUs (AMD EPYC).", "r²SCAN single points at the full cutoff, on the fine mesh with a search for lower electronic states, and on the coarse mesh, in our DFT code, 9 runs (95 to 96 atoms): 32 to 87 s each on one H100.", "single points in PBEsol, RPBE, optB86b-vdW, in our DFT code, 4 runs (95 to 96 atoms): 8 to 30 s each on one H100.", "relaxations of a reference crystal or molecule in each functional, in our DFT code, 8 runs (1 to 8 atoms): 6 to 69 s each on 8 vCPUs (AMD EPYC, Intel Xeon).", "a search for forms and paths with the learned potential PET-OMat-S 1.0, which only proposes structures (95 atoms): 684 s on 8 vCPUs (AMD EPYC).", "a stretch of the search for the lowest path, which is many r²SCAN relaxations and elastic bands, in our DFT code (95 atoms): 123 s on one H100.", "a search for single sites' forms with the learned potential PET-OMat-S 1.0, which only proposes structures, 2 runs (95 to 96 atoms): 82 to 235 s each on 4 vCPUs (AMD EPYC).", "r²SCAN relaxations of one site, in our DFT code, 2 runs (95 to 96 atoms): 69 to 111 s each on 8 vCPUs (AMD EPYC, Intel Xeon)."]}